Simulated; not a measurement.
{"formula": "Mg2SiO4", "space_group": "Pnma", "property": "an insulator's quasiparticle gap, as photoemission measures it", "method": {"name": "G₀W₀, starting from the crystal as relaxed in r²SCAN", "program": "dft", "settings": {"start": "PBE"}, "as_run": ["G₀W₀ from PBE, by the DFT code, on the structure that r²SCAN relaxed in the DFT code, with the screening's full dependence on frequency and without spin–orbit coupling or phonons."], "by_quantity": ["band gap, least direct gap: G₀W₀ from PBE"], "in_general": "One step of many-body perturbation theory corrects a starting functional's band edges for screened exchange and correlation. Excitons, phonons and spin–orbit coupling, which usually lower absorption edges, are left out. Started from r²SCAN it averaged 0.1 eV above 24 simple solids' measured gaps, and started from HSE06 0.3, scattering by 0.2. From r²SCAN, shallow filled d levels left gaps too narrow, by 1.4 eV in CuCl and 0.5 in ZnO, probably partly because our basis is incomplete. The DFT code calculates the quasiparticle levels. Our own scripts extrapolate them in plane waves and k-points, interpolate the corrections onto the crystal's denser bands, and for heavy atoms may estimate spin–orbit coupling from its effect in r²SCAN.", "caveats": ["One step of GW depends on its start. From PBE it usually leaves gaps too narrow, most with shallow filled d levels, or where it more than doubles PBE's gap."]}, "notes": ["G₀W₀ from PBE, by the DFT code, on the structure that r²SCAN relaxed in the DFT code, with the screening's full dependence on frequency and without spin–orbit coupling or phonons."], "values": {"band_gap_by_G₀W₀_from_PBE_in_eV": 8.0, "least_direct_gap_by_G₀W₀_from_PBE_in_eV": 8.0, "excess_of_the_least_direct_gap_over_the_band_gap_by_G₀W₀_from_PBE_in_eV": 0}, "structure": {"cell": {"a": 10.184, "b": 5.974, "c": 4.752}, "sites": [["Mg", "4a", 0, 0, 0], ["Mg", "4c", 0.2232, 0.25, 0.4913], ["Si", "4c", 0.4062, 0.25, 0.9259], ["O", "4c", 0.0535, 0.25, 0.7221], ["O", "4c", 0.4085, 0.25, 0.2659], ["O", "8d", 0.163, 0.5326, 0.2764]], "relaxed_in": "r²SCAN", "starting_structure": "a measured one from the Crystallography Open Database"}, "notes_on_the_results": {"notes": ["Band gap by G₀W₀: 8.00 eV, direct, at Γ.", "In PBE, G₀W₀'s two edge states lie 4.92 eV apart. With bare exact exchange in place of PBE's exchange and correlation they would lie 15.3 eV apart, so screening takes back 7.3 eV. The quasiparticles' weights Z are 0.80 at the top and 0.86 at the bottom.", "Convergence: 24 k-points, with the screening and the empty bands cut off at 100 eV, give an unconverged 7.38 eV. Extrapolating the mesh, from 8 and 24 points, changes that by −0.01 eV. Extrapolating the basis, by runs with harder PAW files and cutoffs of up to 260 eV on a coarser mesh, and by a remainder that is fitted to higher cutoffs in small cells, changes it by +0.62 eV. The numerical error is about ±0.09 eV, mostly from the basis."], "on_the_method": {"caveats": ["The numerical error is about ±0.09 eV, mostly from the basis."], "uncertainty_of_the_calculation": {"band gap": "0.09 eV"}}}, "run_times": {"this_calculation": ["G₀W₀@PBE quasiparticle energies with their ground state, 4 runs (28 atoms): from 34 s (2 k-points, 753 bands, 100 eV screening cutoff) to 11 min (2 k-points, 1,487 bands, 165 eV screening cutoff) on 4 vCPUs (AMD EPYC), summing to 16 min.", "G₀W₀@PBE quasiparticle energies with their ground state, 2 runs (28 atoms): 3.9 min (2 k-points, 2,848 bands, 260 eV screening cutoff) and 17 min (24 k-points, 753 bands, 100 eV screening cutoff) on 16 vCPUs (AMD EPYC).", "r²SCAN single point with band energies (28 atoms, 36 k-points, bands at 7 k-points): 26 s on 4 vCPUs (Intel Xeon).", "Together these used 6.8 vCPU-hours."]}}